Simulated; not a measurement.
{"formula": "Mn3GeBr8", "space_group": "R-3m", "property": "electric field gradients and quadrupole couplings", "method": {"name": "r²SCAN+U+rVV10 (U = 1.7 eV on Mn)", "program": "dft", "known_error": "In our tests on 74 crystals, none a known magnet or with a U, 83 quadrupole couplings lay typically 10% from the measured ones, but small ones can be far off, and in four salts with nearly degenerate d orbitals Fe's Mössbauer splittings were mostly 1.6 to 3 times too large."}, "notes": ["The gradients are for atoms at rest. Vzz is the tensor's principal value of largest size. A coupling is the size of eQVzz/h, for the isotope's tabulated quadrupole moment Q (Stone, IAEA, INDC(NDS)-0833, 2021). A site's number counts its element's sites in the structure's order.", "The gradients are those of the magnetic state, whose order, uneven filling of the orbitals or slight distortion can give a site a gradient or an asymmetry that the structure's symmetry forbids. Where it makes a site's atoms differ, the largest is given. An NQR line leaves out the hyperfine field of that order, which would split it.", "The remaining notes are on the crystal's structure and ground state.", "In our tests on five chlorides and bromides, the gap in r²SCAN with a U was up to 1.5 eV too narrow.", "r²SCAN+U+rVV10 can choose the wrong magnetic order, or give one to a crystal that really has none."], "caution": "Some of these results are doubtful; see the notes after them.", "values": {"sites": {"Mn": {"Vzz_1e21_V_per_m2": 0.49, "asymmetry": 0.83, "isotope": "55Mn", "quadrupole_coupling_size_MHz": 3.9, "highest_NQR_line_MHz": 1.06}, "Ge": {"Vzz_1e21_V_per_m2": 0.72, "asymmetry": 0.0, "isotope": "73Ge", "quadrupole_coupling_size_MHz": 3.41, "highest_NQR_line_MHz": 0.568}, "Br1": {"Vzz_1e21_V_per_m2": -4.45, "asymmetry": 0.0, "Vzz_axis": "along c", "isotope": "79Br", "quadrupole_coupling_size_MHz": 33.3, "highest_NQR_line_MHz": 16.6}, "Br2": {"Vzz_1e21_V_per_m2": -4.17, "asymmetry": 0.66, "Vzz_axis": "at 47° to its shortest bond (to Mn)", "isotope": "79Br", "quadrupole_coupling_size_MHz": 31.1, "highest_NQR_line_MHz": 16.6}}}, "structure": {"cell": {"a": 7.806, "c": 18.801}, "sites": [["Mn", "9d", 0.5, 0, 0.5], ["Ge", "3b", 0, 0, 0.5], ["Br", "6c", 0, 0, 0.2469], ["Br", "18h", 0.1615, 0.8385, 0.0848]], "relaxed_in": "r²SCAN+U+rVV10 (U = 1.7 eV on Mn)", "starting_structure": "a calculated one from the Alexandria database"}, "ground_state": {"method": "r²SCAN+U+rVV10", "program": "dft", "energy_above_hull_meV_per_atom": 7, "magnetic_order": "antiferromagnetic"}, "notes_on_the_results": {"notes": ["By Löwdin's projections, Br1's p orbital along the axis of Vzz holds 1.88 electrons, and the two across it 1.85 each on average; Br2's p orbital along the axis of Vzz holds 1.87 electrons, and the two across it 1.80 each on average. These counts move charge from anions to cations, so they compare only between sites with like neighbours, and to about 0.03 electron. In our tests an imbalance of under 0.2 electron followed the gradient poorly.", "Where the asymmetry is near 1, Vzz's sign and axis say little.", "The remaining notes are on the crystal's structure and ground state.", "The crystal's relaxation began in space group C2/m with 12 atoms in the primitive cell, and ended within 0.03 Å of the higher symmetry of space group R-3m."]}, "run_times": {"this_property": ["r²SCAN+U+rVV10 single point with electric field gradients (24 atoms, 64 k-points, spin-polarised): 57 s on 16 vCPUs (Intel Xeon).", "r²SCAN+U+rVV10 single point (24 atoms, 64 k-points, spin-polarised): 67 s on 16 vCPUs (Intel Xeon).", "Together these used 33 vCPU-minutes."]}}